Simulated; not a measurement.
{"formula": "C2H2O4", "space_group": "P2_1/c", "property": "refractive index and optical absorption", "method": {"name": "r²SCAN+rVV10 by independent particles, moved to HSE06's gap, without excitons, local fields, phonons or spin–orbit coupling", "program": "dft", "known_error": "In our tests on three crystals of molecules or rare-gas atoms the refractive index was 6 to 9% too high, partly because their relaxed cells are denser than the measured ones."}, "notes": ["Local fields, which are strong in a molecule or a molecular ion, would lower the index most along its bonds, and can halve the birefringence, though they hardly changed a carbonate's.", "The onsets rest on HSE06's gap, which is too narrow in such crystals, and leave out excitons, which lower a real edge and so take back much of that error, or reverse it. In our two tests, that gap lay 0.3 and 0.4 eV above the measured edge of absorption.", "Coordinates of k are in the reciprocal axes of the conventional cell.", "The remaining notes are on the crystal's structure and ground state.", "In a crystal of molecules, the gap in r²SCAN+rVV10 was typically 35 to 45% narrower than by G₀W₀ in our tests."], "values": {"refractive_index_at_long_wavelengths": 1.62, "electronic_permittivity": 2.64, "refractive_index_at_589_nm": 1.64, "refractive_index_at_589_nm_by_polarisation": {"along b": 1.58, "perpendicular to the bc plane": 1.63, "along c": 1.72}, "birefringence_at_long_wavelengths": 0.139, "birefringence_at_589_nm": 0.144, "abbe_number": 50, "onset_of_direct_absorption_at_1_per_μm_eV": 5.32, "onset_above_band_gap_eV": 0.33, "onset_of_direct_absorption_at_10_per_μm_eV": 5.61, "direct_absorption_at_589_nm_per_μm": 0, "efficiency_of_an_ideal_solar_cell_0.5_μm_thick_by_direct_absorption_percent": 0.0}, "structure": {"cell": {"a": 5.262, "b": 5.755, "c": 5.3, "beta": 117.01}, "sites": [["C", "4e", 0.1446, 0.0025, -0.0015], ["H", "4e", 0.4731, 0.1034, 0.8019], ["O", "4e", 0.177, 0.1081, 0.815], ["O", "4e", 0.3397, 0.6109, 0.7087]], "relaxed_in": "r²SCAN+rVV10", "starting_structure": "a measured one from the Crystallography Open Database"}, "ground_state": {"method": "r²SCAN+rVV10", "program": "dft", "energy_above_hull_meV_per_atom": 93, "magnetic_order": "none"}, "notes_on_the_results": {"notes": ["Every transition is moved up by 1.33 eV, which makes the least direct gap 5.21 eV, as in HSE06. The band gap in HSE06 is 4.98 eV, and without phonons nothing is absorbed between the two.", "The transition across r²SCAN+rVV10's least direct gap, at the zone-boundary point k = (0.5, 0, 0), is weak: its Kane energy 2|p|²/m is 0.11 eV, as a mean over polarisations. The first transition at that point whose mean Kane energy is 1 eV or more lies 2.11 eV higher.", "Some polarisation reaches 1 per μm at 5.22 eV, and at 5.60 eV all of them do, a spread of 0.38 eV. The first polarisation lies along b and the last along a, 90° apart.", "Up to 12 eV, the mean ε₂, smoothed by 0.1 eV, has peaks of 0.53 at 5.6 eV, 4.0 at 7.2 eV, 1.6 at 9.7 eV and 3.9 at 10.7 eV.", "The remaining notes are on the crystal's structure and ground state.", "Its volume ends 9% smaller than in the measured structure from which it began. The calculation leaves out thermal and zero-point expansion."]}, "run_times": {"this_property": ["HSE06 single point with band energies (16 atoms, 32 k-points, bands at 7 k-points): 14 s on 16 vCPUs (Intel Xeon).", "r²SCAN+rVV10 single point with independent-particle optics (16 atoms, 120 k-points, 60-point k-mesh for the optics, 71 bands, k·p interpolation between the k-points): 20 s on 4 vCPUs (AMD EPYC).", "r²SCAN+rVV10 single point with independent-particle optics (16 atoms, 120 k-points, 1 k-point for the optics, 25 empty bands): 9 s on 4 vCPUs (AMD EPYC).", "Together these used 5.7 vCPU-minutes."]}}